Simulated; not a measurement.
{"formula": "Al4Sb3As", "space_group": "P-43m", "property": "point defect", "of": {"defect": "Dy on Al's site"}, "method": {"name": "r²SCAN+rVV10 supercell at one k-point, searched from several starting structures in PBEsol, corrected for its size, and set against HSE06's band edges, with the 4f electrons of Dy held in the core, as many as Dy³⁺ has", "program": "VASP 6.6.1, with our DFT code for the band edges and the permittivity, and pydefect 0.10.1 for the correction", "known_error": "This sort of defect wasn't checked systematically, but donors' levels deeper than 0.1 eV were 0.4 eV from measured ones on average, and anion vacancies' 0.6 eV; any level at which the 4f shell of Dy gains or loses an electron is missing, and so is any charge that needs one; formation energies were 0.5 eV off for Schottky and Frenkel pairs, nearly all in halides, and a like calculation of neutral oxygen vacancies was 0.8 eV off."}, "notes": ["Charges from +2 to −4 were calculated, in a supercell of 48 atoms whose images lie 10.5 Å apart. There, at one mean-value k-point, away from Γ, VASP relaxed 31 defect structures with PBEsol, and then, with r²SCAN+rVV10, the best at each charge that the defect held. A relaxation stops, often at its first step in the second functional, once it is predicted to gain under 4 meV more in the first or 8 meV in the second, and that gain is counted. One that runs out of steps may have up to 50 meV left. The size correction (after Kumagai and Oba) uses a static permittivity of 11.3.", "The 4f electrons of Dy are held in the core, so any band edge, level or trapping that they would bring is left out.", "The remaining notes are on the crystal's structure and ground state.", "Without spin–orbit coupling, a narrow gap in r²SCAN+rVV10 of a compound of Sb, Te, Hg or Tl can be too wide as well as too narrow.", "With spin–orbit coupling a gap in r²SCAN+rVV10 is usually too narrow, so it needn't be nearer the real one than the gap without."], "caution": "Some of these results are doubtful; see the notes after them.", "structure": {"cell": {"a": 6.035}, "sites": [["Al", "4e", 0.2402, 0.2402, 0.2402], ["Sb", "3c", 0, 0.5, 0.5], ["As", "1a", 0, 0, 0]], "relaxed_in": "r²SCAN+rVV10", "starting_structure": "an ordered model of a disordered alloy, made by putting other elements into a structure from the Materials Project or the Crystallography Open Database and relaxing it with the learned potential PET-OMat"}, "values": {"host_band_gap_eV": 1.42, "stable_charges": [0], "transition_levels": [], "formation_energy_with_fermi_level_at_valence_band_top_eV": {"+2": 3.08, "+1": 2.44, "0": 2.15, "-1": 4.09}, "formation_energy_with_fermi_level_in_mid_gap_eV": 2.15, "growth_for_these_energies": {"favours_the_defect": "most", "chemical_potentials_from_elements_at_0_K_eV": {"Dy": -2.46, "Al": 0.0}, "in_equilibrium_with": ["the phases into which the crystal would decompose, in its place", "solid AlSb from the Materials Project", "solid DyAs from the Materials Project"]}}, "ground_state": {"method": "r²SCAN+rVV10", "program": "our DFT code", "energy_above_hull_meV_per_atom": 25, "magnetic_order": "none"}, "notes_on_the_results": {"notes": ["Aligned by the mean electrostatic potential, HSE06's valence-band top lies 0.21 eV below r²SCAN+rVV10's, and its conduction-band bottom 0.08 eV above r²SCAN+rVV10's, whose gap is 1.13 eV with the supercell's settings. These values leave out spin–orbit coupling, which narrows the ground state's gap by 0.18 eV. Unless it is said below, a deep level stays put while those edges move, so its depth changes by that edge's shift.", "With r²SCAN+rVV10, VASP also ran the states that are stable or nearly so in a larger supercell, of 96 atoms whose images lie 14.8 Å apart, but at a charge of +1, a carrier that was held in the first cell didn't stay localised there. So they all keep the first cell's energies, of which that state's is less sure than usual.", "The defect is neutral at every Fermi level, with no level in the gap. No positive state was found to be stable in the gap (though the crossing (+1/0) lies only 0.29 eV inside the valence band).", "At a charge of 0, it has 1 As at 2.74 Å and 3 Sb at 2.91 Å, where Al had 1 As at 2.51 Å and 3 Sb at 2.65 Å.", "These energies put the crystal 25 meV per atom above its competing phases of other formulas, which is within the functional's error, so it is taken as level with them, which narrows the chemical potentials' range or fixes them.", "With the Fermi level at the valence-band top, the formation energy is 6.06 eV at a charge of −2, 8.39 eV at −3 and 10.97 eV at −4. By these runs those charges are never stable, and in a larger cell the defect may not keep them.", "At a charge of +2 and −1, where it isn't stable, the last carriers may be the band's own, which only so small a cell holds near the defect. An electron that might trap itself beside it wasn't sought. Only the nearest neighbours are listed, so longer bonds may be left out."]}, "run_times": {"this_property": ["Our DFT code, r²SCAN single point, 2 runs (8 atoms): 6 s (54 k-points) and 7 s (256 k-points) on 4 vCPUs (AMD EPYC).", "Our DFT code, r²SCAN single point with band energies, 3 runs (8 atoms): from 5 s (54 k-points, bands at 4 k-points) to 6 s (5×5×5 k-mesh, bands at 4 k-points) on 4 vCPUs (AMD EPYC), summing to 17 s.", "Our DFT code, HSE06 single point with band energies (8 atoms, 5×5×5 k-mesh, bands at 1 k-point): 32 s on 16 vCPUs (AMD EPYC).", "Our DFT code, r²SCAN DFPT Γ-point phonons, permittivity and Born charges with their ground state (8 atoms, 5×5×5 k-mesh, 5×5×5 k-mesh for the density and further k-points of its own for the field's response): 25 s on 16 vCPUs (AMD EPYC).", "pydefect, finite-size charge corrections, 37 runs: 2 to 3 s each on 4 vCPUs, summing to 78 s.", "Its runs, timed or not, include those on the perfect crystal, and any on an element, but not those behind its hull of competing phases."]}}